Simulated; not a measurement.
{"formula": "CaCl2", "space_group": "Pbca", "property": "orbital make-up of the electronic states", "method": {"name": "r²SCAN, with Löwdin's projections of the states", "program": "our DFT code", "known_error": "In our tests on 61 crystals, our DFT code and VASP agreed within 0.05 eV on a centre and 1 point on a share nine times in ten, but another choice of orbitals often changes a share by 10 to 60% of itself, and typically moves a centre by 0.1 eV, or by 0.3 for an early metal's d and 0.7 for a metal's p."}, "notes": ["Our DFT code projects the states on free atoms' orbitals, made orthogonal by Löwdin's method, and our own script averages over energy, so counts and shares are approximate.", "A shell's centre is the mean energy of the middle 80% of its filled states, over all its element's atoms, and its marks are the means around their 10% and 90% points. Its count includes its share of the bonds, so a formally empty shell has one too.", "Energies are from the valence-band top, and states are counted down to −17 eV. A shell may have gaps between its marks, so its centre is a mean and needn't be a level. Weight in a distant band can pull a mark far out, and the centre too.", "The shares of the highest filled and the lowest empty state are means over any states that are degenerate with them. Those within 0.3 eV can differ, since a flatter band nearby can outweigh that state.", "The rest of the states lies in shells that aren't named, such as most elements' outer s, or in no orbital, as between the atoms. Most metals' empty p shells aren't projected on, so their neighbours' counts and shares take in part of that weight.", "The empty d shell of Ca is projected on for the shares, and not for the counts.", "The d shell of Ca is wide enough to take in part of the neighbours' states, so its weight in the filled states can be too high.", "The remaining notes are on the crystal's structure and ground state.", "The gap of a halide in r²SCAN is typically 25 to 35% too narrow, by our tests."], "structure": {"cell": {"a": 6.672, "b": 13.074, "c": 6.894}, "sites": [["Ca", "8c", 0.2291, 0.1127, 0.0442], ["Cl", "8c", 0.0008, 0.0286, 0.7371], ["Cl", "8c", 0.1468, 0.7067, 0.3826]], "relaxed_in": "r²SCAN", "starting_structure": "a calculated one from the Materials Cloud three-dimensional crystals database, as copied in the data set Massive Atomic Diversity"}, "values": {"filled_shells": {"Cl 3p": {"electrons_per_atom": 5.8, "centre_eV": -1.22, "lower_mark_eV": -2.4, "upper_mark_eV": -0.2}}, "shares_within_0.3_eV_of_the_valence_band_top_percent": {"Cl 3p": 97, "Ca 3d": 2, "the rest": 1}, "shares_within_0.3_eV_of_the_conduction_band_bottom_percent": {"Ca 3d": 87, "Cl 3p": 3, "the rest": 10}, "shares_of_the_highest_filled_state_percent": {"Cl 3p": 98, "Ca 3d": 1, "the rest": 1}, "shares_of_the_lowest_empty_state_percent": {"Ca 3d": 87, "Cl 3p": 2, "the rest": 11}}, "ground_state": {"method": "r²SCAN", "program": "our DFT code", "energy_above_hull_meV_per_atom": 6, "magnetic_order": "none"}, "notes_on_the_results": {"notes": ["The remaining notes are on the crystal's structure and ground state.", "The crystal lies 6 meV per atom above another structure of this formula, one from the Materials Project in space group Pbcn."]}, "run_times": {"this_property": ["Our DFT code, r²SCAN single point with density of states, 2 runs (24 atoms, 48 k-points, 360-point k-mesh for the density of states): 43 to 56 s each on 16 vCPUs (AMD EPYC).", "Of these, the runs added for the analysis of the shells (methods run: r²SCAN) used 15 vCPU-minutes.", "Of these, the runs added for the analysis of the band edges (methods run: r²SCAN) used 11 vCPU-minutes.", "A calculation may also rest on runs that weren't added for it."]}}